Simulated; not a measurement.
{"formula": "RuPt4", "space_group": "I4/m", "property": "optical response and colour of a metal", "method": {"name": "r²SCAN", "program": "dft", "known_error": "In our tests on 21 metals, its reflectance near 633 nm missed the measured one by 4 percentage points in the median, but by 19 to 28 in copper, TiN and AuAl₂, and in an earlier test by 38 in VN."}, "notes": ["The spectrum is that of independent particles, without local fields or spin–orbit coupling. The free electrons' damping isn't calculated, but taken as 0.1 eV. The transitions between bands are smeared by 0.1 eV, and their lifetimes, which would smooth peaks and dips, are left out.", "A reflectance is a flat surface's at normal incidence, and the colour is that of its mirror reflection in daylight. They and ε are means over polarisations. The film is free-standing and has that mean ε, and the sunlight is AM1.5G. The sphere is far smaller than the wavelength, and a value for a range is a mean over photon energy.", "These are the figures of the magnetic order that is given, and can change much with that order. The plasma energy and colour can be far off if the moments are false.", "The lowest plasmon is taken as the first energy at which ε₁ rises through zero with an ε₂ under 2, or under 5 if that zero is sharp.", "The remaining notes are on the crystal's structure and ground state.", "The magnetic orders were compared without spin–orbit coupling, which is strong on Ru, and can change which is lowest."], "caution": "The crystal's structure or ground state is in some doubt; see the notes after the results.", "values": {"unscreened_plasma_energy_of_free_electrons_eV": 5.43, "least_unscreened_plasma_energy_over_polarisations_eV": 5.34, "polarisation_of_plasmon_and_onset": "none, as they are those of the mean ε", "lowest_plasmon_eV": null, "interband_onset_eV": null, "reflectance_percent": {"450 nm": 75, "550 nm": 76, "633 nm": 79, "650 nm": 80}, "permittivity_at_633_nm": {"ε1": -29, "ε2": 28}, "interband_ε2": {"0.5 eV": 276, "0.75 eV": 189, "1 eV": 92, "1.25 eV": 58, "1.5 eV": 42, "2 eV": 27, "3 eV": 13, "5 eV": 4.3}, "plasmonic_quality_−ε1/ε2_at_633_nm": 1.0, "colour_CIELAB": {"L*": 90, "a*": 1, "b*": 1, "C*": 2}, "sunlight_absorbed_by_an_opaque_piece_percent": 19, "daylight_through_a_10_nm_film_percent": 13, "width_of_hyperbolic_range_eV": 0.0, "absorption_of_a_small_sphere_in_water_um2_per_um3": {"400 to 700 nm": 8.0, "700 to 1350 nm": 1.6}, "mean_interband_ε2_from_800_to_2500_nm": 119}, "structure": {"cell": {"a": 6.185, "c": 3.9}, "sites": [["Ru", "2a", 0, 0, 0], ["Pt", "8h", 0.2029, 0.3979, 0]], "relaxed_in": "r²SCAN", "starting_structure": "a calculated one from the Alexandria database"}, "ground_state": {"method": "r²SCAN", "program": "dft", "energy_above_hull_meV_per_atom": 21, "magnetic_order": "ferromagnetic", "kind_of_order_is_decided_in_this_method": false}, "notes_on_the_results": {"notes": ["The free electrons' plasma energy is 5.43 eV (5.3 across c and 5.6 along c). The mean ε₁ first rises through zero at 6.93 eV, but with an ε₂ of 3.1 that is too damped to count as a plasmon. With such a loss a zero counts only if its width is under a fifth of its energy, and this one's width is 2.46 eV. The mean ε has no plasmon up to 24 eV.", "The mean ε₂ of the transitions between bands is already over 1 at 0.3 eV, the lowest energy that is looked at, so no onset is given.", "At 633 nm, depending on the polarisation, it reflects 80% across c and 78% along c, a contrast of 2 points.", "The absorption of a small sphere of it in water has no strong, clear peak between 0.5 and 5 eV, but rises to 117 μm² per μm³ by 5 eV. The sphere's plasmon needs ε₁ near −3.5 and a small ε₂.", "The remaining notes are on the crystal's structure and ground state.", "The magnetic order is undecided, since the lowest states are too close to rank with confidence. DFT often gives a metal weak moments that the real one lacks, so this one's may not be real."]}, "run_times": {"this_property": ["r²SCAN single point with independent-particle optics (5 atoms, 1,280 k-points, 640-point k-mesh for the optics, 95 bands, k·p interpolation between the k-points, spin-polarised): 4.2 min on 4 vCPUs (Intel Xeon)."]}}